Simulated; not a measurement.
{"fragment": "AlH3(N(CH3)3)", "formula": "AlC3H12N", "covered_by": "Br*, 9 in the cell, or 7.7 a nm²", "face": "Al₃Sc(111)", "about": "Part of a network of reactions for the thermal atomic layer deposition of Al3Sc on itself. The slab was cut from the crystal at rev-vdW-DF2's lattice (a = 4.094 Å), and is 7.3 Å thick, with its lowest 50% of atoms held and Al and Sc outermost. In rev-vdW-DF2 it had the lowest surface energy of 9 endings of 5 low-index faces that aren't polar, each in its smallest cell, at chemical potentials midway between those of the film's equilibria with its two neighbouring solids. In rev-vdW-DF2's tests of this slab with Cl, CO and an adatom, a finer k-mesh than the energies' moved an energy of adsorption by up to 0.03 eV (2.3%), a wider cell (where the site was the same) by 0.04 eV (2.8%), and more held layers by 0.11 eV (7.6%), where the percentages are of those energies' mean size.", "method": "Plane-wave PAW DFT in our DFT code. rev-vdW-DF2 made the structures and vibrations, from starts that learned potentials proposed, and r²SCAN+rVV10, optB88-vdW and RPBE are single points on those structures. optB88-vdW is close kin to rev-vdW-DF2, so their agreement shows little. RPBE has no dispersion, so it binds large fragments too weakly, to the slab and to each other. A star marks what is adsorbed. Energies are electronic, with no zero-point energy unless they say so. PET-MAD ran with D3 dispersion. The slab is Al48Sc16, with its lowest 32 atoms held, in a cell of 1.16 nm² by 30 Å, with a dipole correction. Its k-mesh is 2×2 shifted for structures and 3×3 shifted for energies, which are extrapolated from a Gaussian smearing of 0.2 eV. Each energy had a search for lower electronic states. rev-vdW-DF2's also tested for a magnet, and the other methods have spin only where it found one. In a bond or a structure the slab's atoms are marked (s) and the layer's (l), and z is from the slab's highest atom under the layer alone. Atoms count as bonded within 1.22 times the sum of their covalent radii plus 0.1 Å, and hollows of different stacking aren't told apart. Wavenumbers are with the slab held still, so by the reduced mass the stretch of a bond to one of its atoms is too low, by up to about half where that atom is much the lighter. The layer is held still too, so the stretch of a heavy atom's bond to one of its light atoms can be several times too low. The layer's copies are spectators, and whatever the equation names is added to them. Every structure has that same count, which stay whole on the slab but are arranged anew, and its energy is taken against the layer alone, as its own search arranged it, which needn't be the lowest way. What is added can squeeze the spectators into the rest of a small cell, which can cost more than on a wide face at this coverage. Only a metal atom that is added, bare or in a complex, may bond to spectators, and not if one of its ligands is their like. Any other bond to one counts as another species, and so as another step. Whether such a layer would form, or last at a process's temperature, isn't tested here.", "the_layer_alone_in_rev-vdW-DF2": {"copies_by_their_bonds": {"Br to 1 Al and 1 Sc": 6, "Br to 2 Al and 1 Sc": 3}}, "known_errors": ["Against 9 binding energies of H, O and small molecules on Ru, Rh and Ir, derived from measurements, the mean absolute error was 0.33 eV (29% of the mean size) in rev-vdW-DF2, 0.49 (43%) in r²SCAN+rVV10, 0.33 (29%) in optB88-vdW and 0.29 (25%) in RPBE. In rev-vdW-DF2, all of them were too strong. RPBE's error is mostly that of NH₃ and two alkanes, which it binds too weakly or not at all. In rev-vdW-DF2, 7 differences between them of over 0.2 eV (0.61 on average) were 25% off, and 100% had the right sign. So rev-vdW-DF2 missed our pass mark (0.2 eV and 25%, with differences under 50% off and 85% right in sign). Trends between faces are barely tested. No measured case had a halogen, a precursor or a large ligand, or was on Mo or a compound.", "In all 26 whole reactions that were checked against tabulated enthalpies (of metal halides, carbonyls and RuO₄), all four methods put the way from the gaseous precursor to the film too far uphill, by a mean 1.6 to 1.9 eV a molecule (47% to 57% of the mean size). Their spread doesn't show this error, and how it's shared among the steps is unknown.", "That check is of clean faces. Among spectators only two values were checked, water's binding among O on Ru and CO's barrier to burning among O on Rh (with 0.44 of a layer, against the measured 0.5), and the mean absolute error was 0.18 eV (20% of the mean size) in rev-vdW-DF2, 0.33 (37%) in r²SCAN+rVV10, 0.18 (21%) in optB88-vdW and 0.27 (30%) in RPBE. These are too few for a pass.", "A lower arrangement may exist. A fragment that is no step's reactant has seldom had such a start.", "Of 161 random states and tops on covered faces, a search twice as long from another seed found one lower by over 0.1 eV for 29 (18%), by 1.12 eV at most, and only a higher one for 25. It found one for 1 of the 2 that had none.", "In 14 random cases with no spin in the narrower cells, VASP's r²SCAN+rVV10 gave the saddles' heights over their two ends within 0.008 eV of this program's on average (1.0% of their mean size), and 0.04 eV at worst."], "search": "The learned potential PET-MAD relaxed 56 starts, and then 32 changes to the lowest. The starts brought the free molecule down onto the layer or into a hole in it, or took its poses from the clean face, so a lower form may lie behind a barrier. One more lay on top of the layer, with its bonds held until DFT took over. Some were set aside, as a spectator rose out of contact with the slab (19 starts). Another learned potential relaxed the lowest again. DFT relaxed 5 of the proposed structures.", "reaction": "AlH3(N(CH3)3)(g) → AlH3(N(CH3)3)*", "its_energy_eV": {"covered": {"rev-vdW-DF2": -0.39, "r²SCAN+rVV10": -0.4, "optB88-vdW": -0.53, "RPBE": 0.15, "range": "0.68 eV, 185% of their mean size (0.14 eV without RPBE)", "signs": "differ, but only by RPBE's"}, "clean": {"rev-vdW-DF2": -1.5, "r²SCAN+rVV10": -1.63, "optB88-vdW": -1.5, "RPBE": -0.69}}, "entrance": {"about": "A rough estimate of what it costs to get through the layer. PET-MAD pressed the molecule through the layer onto the slab and lifted it off in several ways, and DFT relaxed only the highest point of the lowest one or two, with the height of its centre held and springs that keep its bonds from stretching far, which can raise it. A point whose layer then moved by over 0.8 Å is passed over, so the easiest way in may be lower. It lay 1.7 Å from the slab. That is no saddle, it includes any rearranging of the layer, and the factor has no entropy. In rev-vdW-DF2 it takes 1.1 eV/Å to hold it there, so it's on a steep slope, and the top lies elsewhere.", "above_the_free_molecule_eV": {"r²SCAN+rVV10": 0.22, "optB88-vdW": 0.24, "RPBE": 1.58, "signs": "agree"}, "°C": [200, 300, 400], "log10_Boltzmann_factor": {"rev-vdW-DF2": [-3.5, -2.9, -2.5], "r²SCAN+rVV10": [-2.4, -2.0, -1.7], "optB88-vdW": [-2.6, -2.2, -1.8], "RPBE": [-16.8, -13.9, -11.8], "range": [14.4, 11.9, 10.1], "range_without_RPBE": [1.1, 0.9, 0.8]}}, "in_rev-vdW-DF2": {"bonded": "it lies clear of the slab", "bonded_on_the_clean_face": "Al to 2 Al and 1 Sc; H to 1 Sc; H to 1 Al", "bonds_to_the_slab_Å": "none, and the nearest contact is 4.11 Å", "own_bonds_Å": {"Al1–N6": 2.06, "C2–N6": 1.48, "N6–C7": 1.48, "N6–C11": 1.48, "Al1–H15": 1.61, "Al1–H16": 1.61, "Al1–H17": 1.61}, "bader_charge_e": 0.01, "bader_charges_e": {"Al1": 2.23, "C2": 0.29, "N6": -1.11, "C7": 0.29, "C11": 0.29}, "work_function_eV": {"the_layer_alone": 4.85, "with_it": 4.84}, "wavenumbers_cm-1": "20 38 41 55 57 74 157 203 207 236 281 284 288 404 410 499 514 519 735 753 754 820 989 990 1037 1083 1085 1214 1232 1234 1388 1390 1424 1430 1434 1439 1450 1454 1464 1783 1793 1810 2921 2926 2931 3012 3014 3017 3046 3048 3051", "to_the_nearest_spectators_Å": ["H13–Br(l) 3.04", "H15–Br(l) 3.42", "H13–Br(l) 3.42"], "structure_Å": "Al1 0.00 0.00 5.98; C2 -2.65 1.19 5.72; H3 -2.93 0.55 6.56; H4 -2.74 0.62 4.79; H5 -3.33 2.06 5.68; N6 -1.25 1.64 5.89; C7 -1.12 2.41 7.15; H8 -1.77 3.30 7.13; H9 -1.40 1.77 8.00; H10 -0.07 2.72 7.28; C11 -0.85 2.50 4.75; H12 0.19 2.81 4.89; H13 -0.93 1.93 3.82; H14 -1.50 3.39 4.69; H15 -0.37 -0.74 4.60; H16 1.43 0.73 6.03; H17 -0.53 -0.70 7.33; Br(l) -1.97 -0.25 1.96; Br(l) 0.27 -2.82 1.96; Br(l) -3.79 2.63 2.07"}, "notes": ["AlH3(N(CH3)3)* is bound differently on the clean face (Al to 2 Al and 1 Sc; H to 1 Sc; H to 1 Al), so the two faces' values are of unlike states."], "doubts": ["Some of these results are doubtful; see the notes after them."], "notes_on_the_results": {"doubts": ["In rev-vdW-DF2 1 of 5 starts of AlH3(N(CH3)3)* didn't stay as they were. The lowest of those became AlH2(N(CH3)3)* + H*, 0.67 eV below the given state, which may be short-lived.", "On PET-MAD 15 of 56 starts of AlH3(N(CH3)3)* broke up, so it may split where it reaches the slab, as most of those starts put it in a ready hole in the layer. Its state is only the lowest that stayed whole.", "In rev-vdW-DF2 2 of 5 starts of AlH3(N(CH3)3)* on the clean face didn't stay as they were. The lowest of those became AlH2(N(CH3)3)* + H*, 0.21 eV below the given state, which may be short-lived.", "On PET-MAD 14 of 112 starts of AlH3(N(CH3)3)* on the clean face broke up, so it may split as it lands. Its state is only the lowest that stayed whole."]}, "run_times": ["a search for a fragment's layers with the learned potential PET-MAD (80 atoms): 1,519 s on 16 vCPUs (AMD EPYC).", "anneals by molecular dynamics, and relaxations with a learned potential, and not DFT (73 atoms): 122 s on one shared H100.", "relaxations with a learned potential, and not DFT, 2 runs (73 to 90 atoms): 1 to 2 s each on one shared H100.", "rev-vdW-DF2 relaxation of a slab in our DFT code, 9 runs (73 to 90 atoms): 44 to 707 s each on 16 vCPUs (AMD EPYC, Intel Xeon).", "rev-vdW-DF2 single point on a slab in our DFT code, with a search for lower electronic states, 7 runs (73 to 90 atoms): 17 to 256 s each on 16 vCPUs (AMD EPYC, Intel Xeon).", "a search for a fragment's poses with the learned potential PET-MAD (81 atoms): 1,122 s on 16 vCPUs (AMD EPYC).", "a search for a fragment's poses among spectators with the learned potential PET-MAD (90 atoms): 873 s on 16 vCPUs (AMD EPYC).", "r²SCAN+rVV10 single point on a slab in our DFT code, with a search for lower electronic states, 4 runs (73 to 90 atoms): 99 to 230 s each on 16 vCPUs (AMD EPYC, Intel Xeon).", "optB88-vdW single point on a slab in our DFT code, with a search for lower electronic states, 4 runs (73 to 90 atoms): 30 to 235 s each on 16 vCPUs (AMD EPYC, Intel Xeon).", "RPBE single point on a slab in our DFT code, with a search for lower electronic states, 4 runs (73 to 90 atoms): 20 to 46 s each on 16 vCPUs (AMD EPYC, Intel Xeon).", "rev-vdW-DF2 force constants of an adsorbate by finite differences in our DFT code, 3 runs (90 atoms): 297 to 1,316 s each on 16 vCPUs (AMD EPYC, Intel Xeon).", "rev-vdW-DF2 relaxation with a molecule's height held in our DFT code, with the learned potential PET-MAD choosing the steps, 2 runs (90 atoms): 64 to 148 s each on 16 vCPUs (AMD EPYC)."]}